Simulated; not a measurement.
{"formula": "Lu2O2(O2)", "space_group": "C2/m", "property": "Seebeck coefficient against doping and temperature", "of": {"carriers": "holes"}, "method": {"name": "Boltzmann equation at a constant relaxation time, on r²SCAN's bands with spin–orbit coupling", "program": "The DFT code and BoltzTraP2 26.3.1", "known_error": "In our only tests with gaps over 1 eV in r²SCAN, on three oxides and TiCoSb, whose gaps reach 2.2 eV, it fell short of all 14 measured coefficients, typically by a third."}, "notes": ["r²SCAN puts lutetium's filled 4f level too high, which may make the holes too heavy. In our tests on 66 wide-gap oxides of Lu, their conductivity mass in r²SCAN was typically 1.5 times that on HSE06's bands, and in 20 it was over twice that.", "BoltzTraP2 interpolated the bands from 372 k-points that symmetry leaves distinct, and misses further points near the edges by about 1 meV.", "Each mass is that of one parabolic band with as many holes and the same conductivity or Seebeck coefficient.", "The values without an axis are for grains of all orientations side by side. In so low a symmetry the axes are the conductivity's principal ones, which are found anew at each doping and temperature.", "While one sign of carrier conducts, the coefficient depends on how the relaxation time changes with energy, and not on its length. The second set of values has scattering in proportion to the density of states, which in doped crystals missed measurements by more, nearly always falling short, and sometimes had the wrong sign.", "Doping only moves the Fermi level in the static crystal's bands, which is crude at 10²¹ per cm³. Phonon drag and polarons are left out, and whether the crystal can be so doped or so heated isn't calculated.", "The remaining notes are on the crystal's structure and ground state.", "The gap in r²SCAN is typically 20 to 30% too narrow, by our tests."], "caution": "Some of these results are doubtful; see the notes after them.", "structure": {"cell": {"a": 6.762, "b": 3.577, "c": 6.035, "beta": 95.77}, "sites": [["Lu", "4i", 0.1795, 0, 0.2278], ["O", "4i", 0.1454, 0, 0.8535], ["O", "4i", 0.4042, 0, 0.5478]], "relaxed_in": "r²SCAN", "starting_structure": "a calculated one from the Alexandria database"}, "values": {"net_doping_per_cm3": [1e+18, 1e+19, 1e+20, 1e+21], "seebeck_coefficient_microvolt_per_K": {"300 K": [658, 460, 264, 96], "600 K": [762, 564, 367, 190], "900 K": [829, 630, 433, 244]}, "seebeck_coefficient_with_scattering_by_density_of_states_microvolt_per_K": {"300 K": [621, 423, 229, 44], "600 K": [692, 494, 296, 105], "900 K": [747, 549, 351, 160]}, "seebeck_coefficient_by_axis_microvolt_per_K": {"best conducting": {"300 K": [653, 455, 259, 92], "600 K": [762, 564, 368, 193], "900 K": [834, 635, 438, 250]}, "second": {"300 K": [665, 467, 270, 100], "600 K": [763, 565, 368, 187], "900 K": [824, 626, 428, 238]}, "third": {"300 K": [665, 467, 271, 101], "600 K": [760, 562, 365, 182], "900 K": [818, 620, 423, 232]}}, "conductivity_over_relaxation_time_1e18_per_ohm_m_s": {"300 K": [0.012, 0.12, 1.2, 11], "600 K": [0.01, 0.1, 1.0, 9.3], "900 K": [0.0083, 0.083, 0.82, 7.7]}, "conductivity_over_relaxation_time_by_axis_1e18_per_ohm_m_s": {"best conducting": {"300 K": [0.021, 0.21, 2.1, 18], "600 K": [0.017, 0.17, 1.7, 15], "900 K": [0.014, 0.14, 1.4, 13]}, "second": {"300 K": [0.011, 0.11, 1.1, 10], "600 K": [0.0096, 0.096, 0.95, 8.8], "900 K": [0.0077, 0.077, 0.76, 7.1]}, "third": {"300 K": [0.0046, 0.046, 0.46, 4.4], "600 K": [0.0041, 0.041, 0.4, 3.7], "900 K": [0.0032, 0.032, 0.32, 2.9]}}, "fermi_level_below_the_valence_band_top_eV": {"300 K": [-0.14, -0.08, -0.01, 0.09], "600 K": [-0.33, -0.21, -0.09, 0.05], "900 K": [-0.56, -0.38, -0.2, -0.01]}, "conductivity_mass_in_electron_masses": {"300 K": [2.3, 2.3, 2.3, 2.6], "600 K": [2.8, 2.8, 2.8, 3.0], "900 K": [3.4, 3.4, 3.4, 3.6]}, "seebeck_mass_in_electron_masses": {"300 K": [3.6, 3.6, 3.5, 3.4], "600 K": [4.0, 4.0, 4.0, 4.4], "900 K": [4.5, 4.5, 4.5, 4.6]}, "highest_power_factor_over_relaxation_time_1e10_W_per_m_K2_s": {"300 K": 11, "600 K": 33, "900 K": 46}, "doping_at_that_power_factor_per_cm3": {"300 K": 4e+20, "600 K": 1e+21, "900 K": 1e+21}, "seebeck_coefficient_at_that_power_factor_microvolt_per_K": {"300 K": 156, "600 K": 190, "900 K": 244}, "gap_of_these_bands_eV": 4.24}, "ground_state": {"method": "r²SCAN", "program": "dft", "energy_above_hull_meV_per_atom": 25, "magnetic_order": "none"}, "notes_on_the_results": {"notes": ["The bands have a gap of 4.24 eV, against a gap of 4.30 eV without spin–orbit coupling.", "Within 0.3 eV of their top, the valence bands have maxima at the zone-boundary point k = (1, 0, 0) (one valley), at the zone-boundary point k = (1, 0, −0.5) (one valley, 0.13 eV lower) and at the zone-boundary point k = (0.5, 0.5, −0.5) (2 valleys, 0.21 eV lower). Here k is in the reciprocal axes of the conventional cell. Valleys with a barrier of under 15 meV between them count as one.", "The highest power factor is sought among the dopings of 10¹⁷ to 10²¹ per cm³ that give the coefficient the carriers' own sign, and leave the Fermi level within 0.5 eV of the gap. At 600 and 900 K it is still rising at one of those limits."]}, "run_times": {"this_property": ["r²SCAN+SOC single point with band energies, 2 runs (6 atoms, 128 k-points): 11 s (bands at 163 k-points) and 14 s (bands at 237 k-points) on 16 vCPUs (AMD EPYC).", "BoltzTraP2, band interpolation and Boltzmann transport (6 atoms, 9 bands, 372 irreducible k-points): 9 s on 4 vCPUs (Intel Xeon).", "BoltzTraP2, band interpolation and search for valleys (6 atoms, 9 bands, 372 irreducible k-points): 3 s on 4 vCPUs (Intel Xeon).", "Together these used 7.5 vCPU-minutes."]}}